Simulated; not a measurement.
{"step": "CH2CH* + O* → CH2C* + OH*", "face": "Ni(111)", "about": "Part of a network of reactions for the thermal atomic layer deposition of Ni on itself. The slab was cut from the crystal at rev-vdW-DF2's lattice (a = 3.497 Å), and is 6.1 Å thick, with its lowest 50% of atoms held. It's a magnet in rev-vdW-DF2, with up to 0.7 μB on an atom, and the learned potentials that proposed its structures take no spin. In rev-vdW-DF2's tests of this slab with Cl, CO and an adatom, a finer k-mesh than the energies' moved an energy of adsorption by up to 0.01 eV (0.8%), a wider cell (where the site was the same) by 0.007 eV (0.4%), and more held layers by 0.01 eV (0.6%), where the percentages are of those energies' mean size. r²SCAN+rVV10 makes the clean slab a stronger magnet than rev-vdW-DF2 does (0.81 μB an atom against 0.65), and can stand apart on it: counted from CH₄ and H₂, it puts a C atom 0.48 eV higher, against at most 0.13 on the pure metals without spin.", "method": "Plane-wave PAW DFT in our DFT code. rev-vdW-DF2 made the structures and vibrations, from starts that learned potentials proposed, and r²SCAN+rVV10, optB88-vdW and RPBE are single points on those structures. optB88-vdW is close kin to rev-vdW-DF2, so their agreement shows little, and RPBE has no dispersion, so it binds large fragments too weakly. A star marks what is adsorbed. Each fragment is alone in its cell on a clean face, where a film that grows is crowded and rough. Energies are electronic, with no zero-point energy unless they say so. The slab is Ni64, with its lowest 32 atoms held, in a cell of 0.85 nm² by 22.5 Å, with a dipole correction. Its k-mesh is 2×2 shifted for structures and 3×3 shifted for energies, which are extrapolated from a Gaussian smearing of 0.2 eV. Each energy had a search for lower electronic states. rev-vdW-DF2's also tested for a magnet, and the other methods have spin only where it found one. Wavenumbers are with the slab held still, so by the reduced mass the stretch of a bond to one of its atoms is too low, by up to about half where that atom is much the lighter. Reactants and products are each at their lowest found, and apart, from runs that aren't among those timed here. Atoms count as bonded within 1.22 times the sum of their covalent radii plus 0.1 Å, and hollows of different stacking aren't told apart.", "search": "The learned potential PET-MAD began 18 scans and 40 guesses with the bonds half made, and refined the lowest, which it also tried at 24 other places. Another learned potential climbed from 32 copies of the lowest tops. DFT tried 3 of the lowest paths, and a lower one may exist. Moves between sites and conformers are taken to be faster than the step. One calculator jumped between all these structures, which is the likely cause of any warning on its trajectory's energy.", "known_errors": ["Against 15 barriers of small molecules on Ru, Rh, Ir and NiAl, derived from measurements (three are those of functionals that match molecular beams, one of them RPBE), the mean absolute error was 0.41 eV (46% of the mean size) in rev-vdW-DF2, 0.50 (55%) in r²SCAN+rVV10, 0.35 (39%) in optB88-vdW and 0.16 (18%) in RPBE. On average rev-vdW-DF2 put the 7 from the gas 0.56 eV (77%) too low, the 5 splittings on the surface 0.29 eV (31%) too low and the 3 recombinations 0.28 eV (22%) too high. In rev-vdW-DF2, 29 differences between them of over 0.2 eV (0.87 on average) were 58% off, and 86% had the right sign. So rev-vdW-DF2 missed our pass mark (0.2 eV and 25%, with differences under 50% off and 85% right in sign). RPBE met it. Trends between faces are barely tested. No measured case had a halogen, a precursor or a large ligand, or was on Mo or a silicide.", "A random 162 steps were searched again on PET-MAD alone, about three times as hard and from another seed. In rev-vdW-DF2 its top was over 0.1 eV lower (about 14% of a typical barrier) in 24, and that much higher in 11. Only 10 of the lower ones were converged saddles that lead to the products, and those were at most 0.5 eV lower.", "As a test of the program alone, VASP made r²SCAN+rVV10 single points on the same structures for 1099 steps of smaller fragments without spin. Its barriers differed from our DFT code's by a mean 0.004 eV (0.6% of their mean size), and by at most 0.03."], "outcome": "The top is a saddle that was converged on DFT's forces, with a negative curvature along its mode. DFT relaxations from its two sides gave the structures before and after it. Those could stop at 0.05 eV/Å, so either may be a shelf and no true minimum.", "top_above_the_reactants_eV": {"rev-vdW-DF2": 1.08, "r²SCAN+rVV10": 1.08, "optB88-vdW": 1.11, "RPBE": 1.09, "range": "0.03 eV, 3% of their mean size (0.03 eV without RPBE)"}, "reaction_energy_eV": {"rev-vdW-DF2": -0.12, "r²SCAN+rVV10": -0.22, "optB88-vdW": -0.14, "RPBE": -0.13, "range": "0.10 eV, 66% of their mean size (0.10 eV without RPBE)", "signs": "agree"}, "rates": {"about": "By transition-state theory, at kT/h over the highest in free energy of the top and the two sides, with no tunnelling, diffusion or count of equivalent paths. Where two fragments meet, a constant is per site, and is to be multiplied by both coverages. The adsorbate's atoms vibrate harmonically on a rigid slab, with imaginary modes and those under 50 cm⁻¹ raised to that, which understates the entropy of what is loosely bound.", "°C": [200, 300, 400], "forward": {"rev-vdW-DF2_zero_point_change_to_the_top_eV": -0.13, "rev-vdW-DF2_prefactor_over_the_top_at_300_°C_per_s": "1.1e+13", "log10_rate_constant_per_s": {"rev-vdW-DF2": [2.9, 4.7, 6.0], "r²SCAN+rVV10": [2.9, 4.8, 6.1], "optB88-vdW": [2.6, 4.5, 5.8], "RPBE": [2.7, 4.6, 5.9], "range": [0.3, 0.3, 0.3], "range_without_RPBE": [0.3, 0.3, 0.3]}}, "backward": {"rev-vdW-DF2_zero_point_change_to_the_top_eV": -0.15, "rev-vdW-DF2_prefactor_over_the_top_at_300_°C_per_s": "5.7e+12", "log10_rate_constant_per_s": {"rev-vdW-DF2": [1.5, 3.5, 4.9], "r²SCAN+rVV10": [0.4, 2.6, 4.1], "optB88-vdW": [1.0, 3.1, 4.5], "RPBE": [1.3, 3.3, 4.7], "range": [1.1, 0.9, 0.8], "range_without_RPBE": [1.1, 0.9, 0.8]}}}, "in_rev-vdW-DF2": {"apart": {"CH2CH*": "C to 3 Ni; H to 1 Ni; C to 1 Ni", "O*": "O to 3 Ni", "CH2C*": "C to 3 Ni; C to 1 Ni", "OH*": "O to 3 Ni"}, "along_the_path": {"before": {"eV_against_the_top_on_the_structures_mesh": -0.9, "parting_C1–H2_Å": 1.1, "forming_H2–O6_Å": 2.56, "bonded": "C to 2 Ni (×2); H to 1 Ni; O to 3 Ni"}, "top": {"eV_against_the_top_on_the_structures_mesh": 0.0, "parting_C1–H2_Å": 1.39, "forming_H2–O6_Å": 1.31, "bonded": "C to 3 Ni; H to 1 Ni; C to 1 Ni; O to 3 Ni"}, "after": {"eV_against_the_top_on_the_structures_mesh": -1.0, "parting_C1–H2_Å": 3.92, "forming_H2–O6_Å": 0.97, "bonded": "C to 3 Ni; C to 1 Ni; O to 3 Ni"}}, "at_the_top": {"bonds_to_the_slab_Å": {"C1–Ni(s)": [1.87, 1.95, 2.0], "H2–Ni(s)": [1.78], "C3–Ni(s)": [2.09], "O6–Ni(s)": [1.86, 1.89, 2.07]}, "own_bonds_Å": {"C1–H2": 1.39, "C1–C3": 1.4, "C3–H4": 1.1, "C3–H5": 1.09}, "bader_charge_e": -1.05, "bader_charges_e": {"C1": -0.51, "H2": 0.37, "C3": -0.1, "H4": 0.06, "H5": 0.06, "O6": -0.93}, "work_function_eV": {"clean": 5.33, "with_it": 5.02}, "d_band_centre_of_the_bonded_atoms_when_clean_eV": -1.46, "moment_of_the_cell_μB": {"clean": 41.45, "with_it": 40.45}, "largest_move_of_a_slab_atom_Å": 0.14, "wavenumbers_cm-1": "1533i 153 208 272 339 371 413 475 491 600 818 881 948 1241 1341 1419 2990 3064", "structure_Å": "C1 0.00 0.00 1.35; H2 -0.72 1.16 1.63; C3 -0.02 -1.13 2.17; H4 -0.93 -1.41 2.71; H5 0.91 -1.54 2.58; O6 -1.27 2.31 1.31; Ni(s) -0.11 -1.50 0.11; Ni(s) -1.38 0.66 0.06; Ni(s) 1.18 0.72 0.08; Ni(s) -2.61 2.87 0.10; Ni(s) -0.06 2.94 0.05"}}, "run_times": ["a search for a fragment's poses with the learned potential PET-MAD (69 atoms): 86 s on 16 vCPUs (AMD EPYC).", "a search for a step's saddles with the learned potential PET-MAD (70 atoms): 863 s on 16 vCPUs (Intel Xeon).", "rev-vdW-DF2 search for a saddle and its ends in our DFT code, with the learned potential PET-MAD choosing the steps (70 atoms): 1,924 s on 16 vCPUs (Intel Xeon).", "rev-vdW-DF2 relaxation of a slab in our DFT code (64 atoms): 78 s on 16 vCPUs (AMD EPYC).", "rev-vdW-DF2 single point on a slab in our DFT code, with a search for lower electronic states, 3 runs (64 to 70 atoms): 145 to 168 s each on 16 vCPUs (AMD EPYC, Intel Xeon).", "r²SCAN+rVV10 single point on a slab in our DFT code, with a search for lower electronic states, 2 runs (64 to 70 atoms): 550 to 649 s each on 16 vCPUs (Intel Xeon).", "optB88-vdW single point on a slab in our DFT code, with a search for lower electronic states, 2 runs (64 to 70 atoms): 158 to 324 s each on 16 vCPUs (AMD EPYC, Intel Xeon).", "RPBE single point on a slab in our DFT code, with a search for lower electronic states, 2 runs (64 to 70 atoms): 246 to 316 s each on 16 vCPUs (Intel Xeon).", "searches for saddles and their ends with a learned potential, and not DFT (70 atoms): 13 s on one shared H100.", "rev-vdW-DF2 force constants of an adsorbate by finite differences in our DFT code (70 atoms): 2,167 s on 16 vCPUs (Intel Xeon)."]}